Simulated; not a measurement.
{"formula": "BiAuCl6", "space_group": "P-1", "property": "surface energy and band edges", "of": {"face": "(1 -1 1)", "terminations": ["3 Cl, with 2 Cl at 0.28 Å beneath it as cut", "Cl, with Au at 0.20 Å beneath it as cut"]}, "method": {"name": "r²SCAN+rVV10 on a slab", "program": "dft"}, "notes": ["The cut breaks 2.1 Bi–Cl (2.84 to 3.03 Å) and 0.7 Au–Cl (2.30 Å) bonds per nm², for the two new faces together.", "The slab's two sides differ, so its energy and stress are their means, and any pair of numbers is in the order of the terminations.", "The slab is bare and stoichiometric. A learned potential (PET-OMat) chose its cut.", "The values leave out spin–orbit coupling.", "The remaining notes are on the crystal's structure and ground state.", "In our tests on compounds of Rh, Ir, Pd, Pt or Au with oxygen or a halogen, the gap in r²SCAN+rVV10 was typically 30 to 50% narrower than HSE06's, which may itself be too wide."], "caution": "Some of these results are doubtful; see the notes after them.", "structure": {"cell": {"a": 6.869, "b": 10.105, "c": 13.688, "alpha": 105.51, "beta": 94.56, "gamma": 109.81}, "sites": [["Bi", "2i", 0.0259, 0.6866, 0.1297], ["Bi", "2i", 0.4069, 0.0737, 0.3791], ["Au", "1a", 0, 0, 0], ["Au", "1h", 0.5, 0.5, 0.5], ["Au", "2i", 0.2987, 0.6358, 0.7672], ["Cl", "2i", 0.0114, 0.942, 0.2754], ["Cl", "2i", 0.0472, 0.4661, 0.2176], ["Cl", "2i", 0.2249, 0.2857, 0.4896], ["Cl", "2i", 0.2427, 0.9522, 0.5146], ["Cl", "2i", 0.246, 0.9024, 0.0342], ["Cl", "2i", 0.2575, 0.1995, 0.9767], ["Cl", "2i", 0.2503, 0.8445, 0.7537], ["Cl", "2i", 0.2688, 0.5657, 0.0206], ["Cl", "2i", 0.2714, 0.6209, 0.4983], ["Cl", "2i", 0.342, 0.4218, 0.7739], ["Cl", "2i", 0.3564, 0.2619, 0.2473], ["Cl", "2i", 0.4086, 0.8145, 0.261]], "relaxed_in": "r²SCAN+rVV10", "starting_structure": "a measured one from the Crystallography Open Database", "slab": {"atoms": 96, "thickness_A": 17.6, "surface_cell": {"a": 10.11, "b": 14.68, "gamma": 76.7}}}, "values": {"mean_surface_energy_J_per_m2": null, "ionisation_energy_eV": null, "electron_affinity_eV": null}, "ground_state": {"method": "r²SCAN+rVV10", "program": "dft", "energy_above_hull_meV_per_atom": 0, "magnetic_order": "none"}, "notes_on_the_results": {"notes": ["As cut, the slab has an electric field inside, from a polar cut or from charge that passes between its sides, and it wasn't relaxed. Another termination of this face needn't have one. Such a field tilts a slab's levels, and makes its energy depend on its thickness. So its figures are unreliable, and none is given as a value."], "on_the_method": {"known_error": "None applies, since it gives no value."}}, "run_times": {"this_property": ["The learned potential PET-OMat, first guess at the structure, which DFT may not use (32 atoms): 12 s on 4 vCPUs (Intel Xeon).", "The learned potential PET-OMat, screening and relaxations of candidate slabs, 5 runs: from 3.0 min (at most 128 atoms, 1 face) to 8.8 min (at most 128 atoms, 13 faces) on 16 vCPUs, summing to 24 min.", "r²SCAN+rVV10 relaxation in a fixed cell, 7 runs (cell with vacuum): from 2.0 min (64 atoms, 4 k-points, 9 steps) to 9.5 min (192 atoms, 4 k-points, 11 steps) on 16 vCPUs, summing to 32 min.", "r²SCAN+rVV10 single point, 26 runs: from 10 s (32 atoms, 12 k-points) to 8.8 min (96 atoms, 24 k-points, cell with vacuum) on 16 vCPUs, summing to 61 min.", "r²SCAN+rVV10 single point with band energies, 5 runs: from 14 s (32 atoms, 18 k-points, bands at 1 k-point) to 10 min (192 atoms, 4 k-points, bands at 10 k-points, cell with vacuum) on 16 vCPUs (Intel Xeon), summing to 19 min.", "HSE06 single point with band energies (32 atoms, 8 k-points, bands at 3 k-points): 43 s on 32 vCPUs (Intel Xeon).", "HSE06 single point, 3 runs (cell with vacuum): from 5.2 min (96 atoms, 2 k-points) to 23 min (96 atoms, 4 k-points) on 16 vCPUs (Intel Xeon), summing to 41 min.", "Together these used 48 vCPU-hours.", "These runs were for 8 cuts of its faces together."]}}